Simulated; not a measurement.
{"formula": "Zr2Ni3IrSi4", "space_group": "P-4m2", "property": "magnetic ground state among collinear orders", "method": {"name": "r²SCAN", "program": "dft", "known_error": "On metals of V to Ni other than oxides and halides in our tests, it told rightly whether a magnet has a net moment or is an antiferromagnet in 82 of 96, made strong magnets' net moments 14% too large on average, and gave moments to 13 of 22 that have no magnetic order. Its competing phases and elements may have used any of our builds. Put on one zero, their energies agreed within 0.13 meV per atom in nine of ten, but about one magnetic run in fifty ended in another state."}, "notes": ["The moments are spins alone, and a site's is that within a sphere whose radius is about 0.4 of its atom's shortest bond.", "A label such as Ni1 counts that element's sites, in the structure's order.", "The values with spin–orbit coupling rest on a further run, with no atom moved and the spins started along c. All the others leave it out.", "Plain r²SCAN's moments in the antiferromagnetic metals that we tested were about right where the measured ones are large, but 1 to 2 μB too high where those are about 2 μB or less. Plain r²SCAN also gives moments, small or large, to many metals that have no magnetic order."], "caution": "Some of these results are doubtful; see the notes after them.", "values": {"magnetic_order": "antiferromagnetic", "kind_of_order_is_decided_in_this_method": true, "net_moment_μB_per_formula_unit": 0.0, "site_moments_μB": {"Ni1": [0.27, -0.27]}, "with_spin_orbit": {"sizes_of_spin_moments_μB": {"Ni": {"from": 0.0, "to": 0.29}}}, "without_it_on_the_same_k_points": {"sizes_of_spin_moments_μB": {"Ni": {"from": 0.0, "to": 0.3}}}, "list_of_orders": [{"order": "the ground state's order (spins opposed in all of the Ni1–Ni1 pairs at 3.84 Å and none at 9.46 Å)", "energy_meV_per_magnetic_atom": -4.3}, {"order": "spins opposed in all of the Ni1–Ni1 pairs at 3.84 Å and all at 9.46 Å", "energy_meV_per_magnetic_atom": -4.0}, {"order": "spins opposed in all of the Ni1–Ni1 pairs at 3.84 Å and half at 9.46 Å", "energy_meV_per_magnetic_atom": -3.7}, {"order": "no moments", "energy_meV_per_magnetic_atom": 0}]}, "structure": {"cell": {"a": 3.854, "c": 9.403}, "sites": [["Zr", "2g", 0, 0.5, 0.2604], ["Ni", "1a", 0, 0, 0], ["Ni", "2g", 0, 0.5, 0.6222], ["Ir", "1b", 0.5, 0.5, 0], ["Si", "1c", 0.5, 0.5, 0.5], ["Si", "1d", 0, 0, 0.5], ["Si", "2g", 0, 0.5, 0.8567]], "relaxed_in": "r²SCAN", "starting_structure": "a calculated one from the Alexandria database"}, "ground_state": {"method": "r²SCAN", "program": "dft", "energy_above_hull_meV_per_atom": 2}, "notes_on_the_results": {"notes": ["By their coarse meshes of k-points, the list's energies can be several meV off.", "Spins are opposed in all of the Ni1–Ni1 pairs at 3.85 Å and in none at 5.45 Å. The spins form alternating (110) layers, 2.7 Å apart. Only some starts reach its moments, and DFT often gives such a metal moments that the real one lacks, so this one's may not be real.", "This is the lowest state found from nine collinear starts. The list's distances and energies, per magnetic atom, are from rougher runs with fewer k-points, on the structure relaxed from parallel spins. With the two compared states relaxed and with the full k-points, this state lies 6.5 meV per magnetic atom below the state without moments. The atoms that count as magnetic here are 1/3 of the Ni."]}}